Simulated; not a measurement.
{"formula": "Cu2MgO4", "space_group": "Cmcm", "property": "band gap", "method": {"name": "HSE06, without phonons or spin–orbit coupling", "program": "dft", "known_error": "In our tests on nine magnetic oxides of copper, HSE06's gap was always wider than the measured one, by 1.4 eV on average."}, "notes": ["Whether the gap is direct is judged in the zone of the magnetic cell, which is twice as large as the crystal's primitive cell and folds its bands.", "HSE06 can hold up moments and open a false gap in a compound of more than divalent copper that is really a metal.", "The remaining notes are on the crystal's structure and ground state.", "r²SCAN can choose the wrong magnetic order, or give one to a crystal that really has none."], "caution": "The crystal's structure or ground state is in some doubt; see the notes after the results.", "structure": {"cell": {"a": 2.868, "b": 9.418, "c": 9.474}, "sites": [["Cu", "8f", 0, 0.3665, 0.0708], ["Mg", "4c", 0, 0.1084, 0.25], ["O", "4a", 0, 0, 0], ["O", "4c", 0, 0.46, 0.25], ["O", "8f", 0, 0.2742, 0.6141]], "relaxed_in": "r²SCAN", "starting_structure": "a calculated one from the Materials Project"}, "values": {"band_gap_eV": 1.72, "gap_type": "indirect", "least_direct_gap_eV": 1.94}, "ground_state": {"method": "r²SCAN", "program": "dft", "energy_above_hull_meV_per_atom": 74, "band_gap_eV": 0.22, "magnetic_order": "antiferromagnetic"}, "notes_on_the_results": {"notes": ["The remaining notes are on the crystal's structure and ground state.", "Another structure of this formula, one from the Materials Project in space group I4_1/a, lies 63 meV per atom below the crystal."]}, "run_times": {"this_property": ["HSE06 single point with band energies (28 atoms, 32 k-points, bands at 3 k-points, spin-polarised): 50 s on 16 vCPUs (AMD EPYC)."]}}